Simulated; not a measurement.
{"material": "amorphous Zr₃₆Hf₂₃Al₂₂Si₁₉ oxynitride with 37% N", "family": "amorphous high-κ oxides", "design": {"base": "Zr", "second": "Si", "second_percent": 19, "third": "Hf", "third_percent": 23, "fourth": "Al", "fourth_percent": 22, "nitrogen": 37}, "nominal_atomic_percent": {"Al": 8.48, "Hf": 8.86, "N": 22.74, "O": 38.72, "Si": 7.32, "Zr": 13.87}, "method": "One cell of this glass, which learned potentials quenched from the melt and DFT then relaxed. One cell's values scatter about the glass's. Springs kept the hot anions from pairing. So fast a quench leaves more disorder than a real glass has, and the composition may really crystallise or unmix. VASP then calculated the cells in r²SCAN+rVV10 at one k-point, without spin. A cell counts as relaxed if no force is over 0.15 eV/Å. A learned potential proposes how the ions follow a strain or a field, and directions in which it slides are pinned. That can leave one cell's modulus a fifth too high. The moduli are Voigt's averages, an upper bound. Neighbours are counted within 1.32 times the cation's usual distance to its three nearest anions, and their means are over the cations. The mean bond length averages each kind of bond's median. The formation energy is from the elements' crystals and molecules, whose runs had their own cutoff and k-meshes, with no correction. The electrons' responses are plain r²SCAN's. The spectrum is of independent electrons on a finer mesh, with the empty bands raised by HSE06's shift. Tauc's line is fitted where α is 30,000 to 200,000 per cm, and no gap is given where it ends well below the cells' lowest transitions. The index is at 633 nm, from ε∞ in a finite field, with that spectrum's dispersion.", "check_against_measurements": {"summary": "Against measurements on dense films and bulk glasses of oxides and oxynitrides, this method's mean error, and its root-mean-square error in a change, were: density 1% low and 5% (45 cases); Young's modulus 18% low and 21% (29 cases); index 1% high and 3% (34 cases); dielectric constant κ 3% low and 37% (76 cases); Tauc gap 13% low and 23% (31 cases, and 1 with no value). Over amorphous materials of all sorts, they were 1% high and 2% for 50 bond lengths, and 1% high and 13% for 53 coordination numbers. No formation energy or thermal conductivity was compared.", "properties": {"density": {"bar": "met", "least_change_taken_as_resolved": "12%"}, "Young's modulus": {"bar": "missed, with an error in a change of 21% (23% among films), against a bar of 11% and 64% for predicting no change", "least_change_taken_as_resolved": "26%"}, "refractive index": {"bar": "missed, with an error in a change of 4.1% among films, against a bar of 3.5% and 19% for predicting no change", "least_change_taken_as_resolved": "7%"}, "dielectric constant κ": {"bar": "missed, with an error in a change of 37% (45% among films), against a bar of 15% and 90% for predicting no change", "least_change_taken_as_resolved": "57%"}, "Tauc gap": {"bar": "missed, with an error in a change of 23%, against a bar of 9% and 39% for predicting no change", "least_change_taken_as_resolved": "26%"}, "mean bond length": {"bar": "missed, with an error in a change of 2.7% among films, against a bar of 2% and 22% for predicting no change", "least_change_taken_as_resolved": "4%"}, "mean coordination number": {"bar": "missed, with an error in a change of 13% (15% among films), against a bar of 10% and 69% for predicting no change", "least_change_taken_as_resolved": "17%"}}}, "known_limit": "In the comparison with measurements, five of nine films with much La or Zr had a calculated κ of 1.6 to 1.8 times the measured one, though two of LaLuO₃ had a third too little. So a rise in κ that comes from adding either may not be real.", "atoms_in_the_cell": {"Al": 8, "Hf": 8, "N": 22, "O": 37, "Si": 8, "Zr": 13}, "density_g_per_cm3": 5.369, "youngs_modulus_gpa": 128.777, "mean_coordination": 5.054, "mean_bond_length_angstrom": 2.001, "formation_energy_ev_per_atom": -2.654, "static_dielectric_constant": 14.352, "refractive_index": 2.134, "tauc_gap_ev": 3.969, "bulk_modulus_gpa": 98.35, "shear_modulus_gpa": 50.234, "electronic_dielectric_constant": 4.361, "hse06_gap_between_levels_at_gamma_ev": 3.875, "failures": [], "structure_from_the_learned_potential": {"cubic_cell_side_angstrom": 10.698, "positions_angstrom": {"Al": [[0.394, 5.594, 1.29], [9.661, 3.128, 4.243], [6.482, 10.03, 3.677], [0.122, 3.699, 6.477], [7.695, 7.949, 10.201], [4.473, 8.245, 10.02], [6.125, 2.133, 4.81], [2.837, 4.913, 10.177]], "Hf": [[8.6, 5.756, 5.094], [0.005, 7.882, 3.046], [3.682, 10.516, 3.49], [4.998, 4.288, 7.36], [2.883, 1.579, 6.023], [2.935, 7.043, 1.879], [0.881, 7.737, 9.965], [3.018, 6.822, 7.414]], "N": [[2.762, 0.762, 1.602], [3.689, 10.419, 6.92], [6.566, 4.652, 8.549], [9.421, 10.323, 6.146], [1.122, 9.763, 10.589], [8.952, 6.912, 3.401], [2.831, 8.095, 9.002], [9.347, 4.909, 6.965], [4.989, 9.184, 4.545], [8.385, 6.749, 8.986], [1.721, 3.638, 9.452], [1.544, 1.264, 7.671], [2.533, 8.947, 2.482], [7.304, 0.701, 4.679], [4.745, 7.799, 6.83], [6.66, 9.62, 6.756], [1.921, 0.805, 4.332], [1.164, 6.2, 2.93], [1.839, 6.24, 0.252], [9.257, 7.527, 6.571], [6.784, 6.261, 5.85], [0.068, 10.101, 2.382]], "O": [[3.818, 6.082, 3.451], [6.121, 8.095, 9.384], [8.401, 3.24, 9.69], [0.332, 8.902, 4.894], [1.869, 3.542, 6.084], [10.226, 2.925, 8.034], [9.696, 4.998, 0.271], [5.483, 0.295, 2.52], [8.298, 1.145, 1.362], [7.56, 6.897, 0.914], [6.268, 3.086, 6.298], [0.506, 9.361, 7.697], [4.156, 9.963, 10.345], [3.841, 4.471, 0.876], [6.608, 4.048, 1.117], [3.698, 5.363, 8.652], [10.247, 1.199, 9.89], [2.995, 3.625, 3.42], [8.149, 3.906, 4.37], [4.497, 1.382, 4.851], [10.449, 2.066, 3.116], [10.463, 7.528, 1.029], [3.799, 2.691, 7.744], [10.696, 4.503, 4.727], [6.286, 6.314, 3.079], [2.957, 1.248, 9.699], [1.782, 6.705, 5.878], [8.575, 9.408, 10.226], [0.817, 3.697, 1.326], [7.287, 8.843, 2.702], [10.119, 2.125, 5.683], [0.415, 6.514, 8.409], [5.151, 1.695, 0.269], [4.513, 7.258, 0.739], [8.033, 1.278, 7.432], [4.046, 5.371, 5.908], [5.805, 2.975, 3.267]], "Si": [[7.54, 7.251, 2.531], [3.878, 0.735, 0.251], [2.43, 2.402, 8.645], [4.962, 9.45, 6.316], [9.595, 6.389, 7.824], [1.614, 10.01, 1.494], [10.269, 8.858, 6.375], [7.756, 0.121, 6.231]], "Zr": [[7.972, 3.389, 7.655], [9.662, 10.558, 0.589], [6.565, 1.956, 1.612], [5.028, 4.638, 2.378], [1.752, 2.423, 2.56], [2.057, 5.197, 4.612], [5.144, 6.914, 4.897], [7.654, 5.016, 10.317], [10.487, 3.263, 10.15], [6.944, 7.611, 7.437], [2.46, 10.131, 8.588], [10.64, 0.315, 4.325], [10.207, 0.889, 7.756]]}}, "structure_relaxed_by_dft": {"cubic_cell_side_angstrom": 10.694, "positions_angstrom": {"Al": [[0.398, 5.593, 1.291], [9.65, 3.136, 4.214], [6.495, 10.036, 3.661], [0.091, 3.681, 6.474], [7.702, 7.95, 10.185], [4.472, 8.23, 10.033], [6.122, 2.137, 4.81], [2.846, 4.91, 10.179]], "Hf": [[8.584, 5.744, 5.078], [0.012, 7.887, 3.04], [3.694, 10.506, 3.499], [5.001, 4.309, 7.357], [2.884, 1.58, 6.007], [2.924, 7.042, 1.902], [0.874, 7.738, 9.96], [3.0, 6.815, 7.417]], "N": [[2.775, 0.754, 1.594], [3.691, 10.421, 6.899], [6.567, 4.626, 8.566], [9.424, 10.311, 6.156], [1.128, 9.759, 10.585], [8.95, 6.918, 3.404], [2.84, 8.086, 9.015], [9.327, 4.888, 6.972], [5.012, 9.177, 4.538], [8.379, 6.753, 8.966], [1.724, 3.65, 9.429], [1.544, 1.25, 7.665], [2.527, 8.943, 2.492], [7.305, 0.704, 4.68], [4.733, 7.802, 6.821], [6.671, 9.611, 6.751], [1.922, 0.808, 4.316], [1.162, 6.191, 2.931], [1.844, 6.242, 0.25], [9.255, 7.507, 6.547], [6.77, 6.233, 5.879], [0.077, 10.101, 2.385]], "O": [[3.818, 6.078, 3.46], [6.113, 8.076, 9.384], [8.407, 3.246, 9.695], [0.34, 8.907, 4.885], [1.837, 3.539, 6.088], [10.22, 2.894, 8.032], [9.698, 5.011, 0.271], [5.482, 0.308, 2.522], [8.291, 1.134, 1.385], [7.564, 6.903, 0.903], [6.256, 3.089, 6.302], [0.512, 9.336, 7.698], [4.156, 9.958, 10.327], [3.832, 4.434, 0.887], [6.615, 4.055, 1.131], [3.716, 5.372, 8.661], [10.247, 1.213, 9.925], [2.976, 3.615, 3.459], [8.128, 3.905, 4.342], [4.5, 1.371, 4.849], [10.455, 2.073, 3.096], [10.466, 7.532, 1.036], [3.791, 2.709, 7.712], [10.661, 4.52, 4.73], [6.295, 6.329, 3.085], [2.965, 1.259, 9.677], [1.753, 6.712, 5.883], [8.596, 9.405, 10.178], [0.833, 3.709, 1.315], [7.305, 8.865, 2.665], [10.09, 2.135, 5.656], [0.414, 6.513, 8.399], [5.157, 1.699, 0.252], [4.512, 7.24, 0.758], [8.038, 1.262, 7.44], [4.011, 5.385, 5.922], [5.787, 2.975, 3.268]], "Si": [[7.548, 7.262, 2.519], [3.878, 0.74, 0.239], [2.427, 2.411, 8.621], [4.972, 9.449, 6.31], [9.589, 6.375, 7.809], [1.621, 10.01, 1.497], [10.269, 8.843, 6.367], [7.767, 0.119, 6.229]], "Zr": [[7.963, 3.365, 7.665], [9.645, 10.552, 0.603], [6.555, 1.96, 1.608], [5.038, 4.644, 2.375], [1.76, 2.421, 2.555], [2.037, 5.193, 4.633], [5.14, 6.907, 4.902], [7.65, 5.018, 10.32], [10.494, 3.275, 10.151], [6.944, 7.613, 7.439], [2.482, 10.124, 8.58], [10.632, 0.329, 4.334], [10.202, 0.863, 7.796]]}}, "run_times": ["melt and quench on the learned potential PET-MAD-S 1.6 (with VASP's single points, to correct its pressure), 6 runs (96 to 104 atoms): 5,432 to 6,965 s each on 4 vCPUs (AMD EPYC).", "r²SCAN+rVV10 relaxation in VASP, 6 runs (96 to 104 atoms): 386 to 757 s each on 16 vCPUs (AMD EPYC).", "r²SCAN response to a field in VASP, 4 runs (96 to 101 atoms): 1,363 to 2,137 s each on 16 vCPUs (AMD EPYC, Intel Xeon).", "r²SCAN+rVV10 force constants in VASP, 4 runs (96 to 101 atoms): 455 to 682 s each on 16 vCPUs (AMD EPYC, Intel Xeon).", "r²SCAN+rVV10 elastic constants in VASP, 6 runs (96 to 104 atoms): 708 to 1,159 s each on 16 vCPUs (AMD EPYC, Intel Xeon).", "HSE06 levels in VASP, 4 runs (96 to 101 atoms): 198 to 301 s each on 16 vCPUs (AMD EPYC, Intel Xeon).", "r²SCAN optical spectrum in VASP, 4 runs (96 to 101 atoms): 498 to 830 s each on 16 vCPUs (AMD EPYC, Intel Xeon)."]}